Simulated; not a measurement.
{"formula": "HfTi4Nb2", "space_group": "R-3m", "property": "orbital make-up of the electronic states", "method": {"name": "r²SCAN, with Löwdin's projections of the states", "program": "our DFT code", "known_error": "In our tests on 61 crystals, our DFT code and VASP agreed within 0.05 eV on a centre and 1 point on a share nine times in ten, but another choice of orbitals often changes a share by 10 to 60% of itself, and typically moves a centre by 0.1 eV, or by 0.3 for an early metal's d and 0.7 for a metal's p."}, "notes": ["Our DFT code projects the states on free atoms' orbitals, made orthogonal by Löwdin's method, and our own script averages over energy, so counts and shares are approximate.", "A shell's centre is the mean energy of the middle 80% of its filled states, over all its element's atoms, and its marks are the means around their 10% and 90% points. Its count includes its share of the bonds, so a formally empty shell has one too.", "Energies are from the Fermi level, and states are counted down to −17 eV. A shell may have gaps between its marks, so its centre is a mean and needn't be a level. Weight in a distant band can pull a mark far out, and the centre too.", "Densities of states are of both spins, and are converged to about 5%, except beside narrow peaks and in dips. Those at the Fermi level are averaged over about 0.1 eV, so beside a steep edge they take in its tail.", "The rest of the states lies in shells that aren't named, such as most elements' outer s, or in no orbital, as between the atoms. Most metals' empty p shells aren't projected on, so their neighbours' counts and shares take in part of that weight.", "These states are calculated without spin–orbit coupling, which would split Hf 5d.", "The remaining notes are on the crystal's structure and ground state.", "r²SCAN can give a metal moments that are too large, or that the real one lacks, and can choose the wrong order."], "values": {"filled_shells": {"Hf 5d": {"electrons_per_atom": 3.2, "centre_eV": -1.35, "lower_mark_eV": -2.8, "upper_mark_eV": -0.3}, "Ti 3d": {"electrons_per_atom": 2.8, "centre_eV": -1.12, "lower_mark_eV": -2.6, "upper_mark_eV": -0.2}, "Nb 4d": {"electrons_per_atom": 4.5, "centre_eV": -1.52, "lower_mark_eV": -2.9, "upper_mark_eV": -0.4}}, "states_at_the_fermi_level_per_eV_per_atom": 1.13, "mean_states_per_eV_per_atom_in_ranges_from_the_fermi_level": {"−1.5 to 0 eV": 1.44, "−0.3 to 0 eV": 1.38, "0 to 0.3 eV": 1.14, "0 to 1.5 eV": 1.04}, "shares_at_the_fermi_level_percent": {"Ti 3d": 51, "Nb 4d": 22, "Hf 5d": 12, "the rest": 15}, "states_at_the_fermi_level_per_eV_per_atom_of_its_element": {"Hf 5d": 0.93, "Ti 3d": 1.01, "Nb 4d": 0.87}}, "structure": {"cell": {"a": 4.672, "c": 20.427}, "sites": [["Hf", "3a", 0, 0, 0], ["Ti", "6c", 0, 0, 0.2833], ["Ti", "6c", 0, 0, 0.4289], ["Nb", "6c", 0, 0, 0.1473]], "relaxed_in": "r²SCAN", "starting_structure": "a calculated one from the Alexandria database"}, "ground_state": {"method": "r²SCAN", "program": "our DFT code", "energy_above_hull_meV_per_atom": 81, "magnetic_order": "antiferromagnetic"}, "notes_on_the_results": {"notes": ["Within 1.5 eV of the Fermi level the density of states, per eV and atom and averaged over about 0.1 eV, is highest (2.05) at −0.90 eV. It stays above half of that from −1.18 to +0.62 eV. Within 1.5 eV of the Fermi level it is lowest (0.45) at the upper end of that range."]}, "run_times": {"this_property": ["Our DFT code, r²SCAN single point with density of states (14 atoms, 9×9×9 k-mesh, 16×16×16 k-mesh for the density of states, spin-polarised): 3.5 min on 16 vCPUs (Intel Xeon)."]}}